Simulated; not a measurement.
{"formula": "Mg4PdAu5", "space_group": "C2/m", "property": "plasma frequency and Fermi velocity", "method": {"name": "r²SCAN", "program": "The DFT code and BoltzTraP2 26.3.1", "known_error": "In our tests on 28 metals, its plasma frequencies missed the measured ones by 13% in the median and were mostly too high, most of all in the magnets Fe and FeSn, at 1.7 and 2.6 times the measured."}, "notes": ["BoltzTraP2 interpolated the bands from 2684 irreducible k-points. The sums over the Fermi surface are at 300 K, without spin–orbit coupling. The plasma frequency is Drude's, unscreened. All electrons are taken to have one mean free path λ, which isn't calculated. Correlations that make electrons heavier are left out."], "structure": {"cell": {"a": 14.857, "b": 4.371, "c": 5.644, "beta": 111.53}, "sites": [["Mg", "4i", 0.1973, 0, 0.1047], ["Mg", "4i", 0.4068, 0, 0.6703], ["Pd", "2a", 0, 0, 0], ["Au", "2c", 0, 0, 0.5], ["Au", "4i", 0.2067, 0, 0.6106], ["Au", "4i", 0.3949, 0, 0.1532]], "relaxed_in": "r²SCAN", "starting_structure": "a calculated one from the Alexandria database"}, "values": {"plasma_frequency_eV": 6.68, "rms_fermi_velocity_1e5_m_per_s": 10.3, "resistivity_times_mean_free_path_1e-16_ohm_m2": 11.9, "lowest_plasma_frequency_eV": 5.85, "highest_plasma_frequency_eV": 7.23, "resistivity_times_mean_free_path_along_best_axis_1e-16_ohm_m2": 10.5, "resistivity_times_mean_free_path_along_worst_axis_1e-16_ohm_m2": 14.9}, "ground_state": {"method": "r²SCAN", "program": "dft", "energy_above_hull_meV_per_atom": 30, "magnetic_order": "none"}, "notes_on_the_results": {"notes": ["The plasma frequency is 7.23 eV along b, 6.89 at 3° from a and 5.85 at 3° from the normal to the ab plane, with a root mean square of 6.68. On their own k-mesh, these sums have 0.28 states per eV and atom at the Fermi level.", "The resistivity times λ is 10.5 × 10⁻¹⁶ Ω m² along b, 11.3 at 4° from a and 14.9 at 4° from the normal to the ab plane, with a harmonic mean of 11.9."]}, "run_times": {"this_property": ["r²SCAN single point with band energies, 9 runs (10 atoms, 243 k-points): from 10 s (bands at 124 k-points) to 24 s (bands at 895 k-points) on 16 vCPUs (AMD EPYC), summing to 2.9 min.", "BoltzTraP2, band interpolation and Boltzmann transport, 4 runs (10 atoms, 5 bands): from 9 s (352 irreducible k-points) to 50 s (2,684 irreducible k-points) on 4 vCPUs (AMD EPYC), summing to 85 s.", "Together these used 51 vCPU-minutes."]}}